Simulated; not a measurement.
{"title": "First ligand exchange, on α-cristobalite SiO₂(101) with 4.9 single silanols per nm²: Co(acac)₂ binds at O–H and loses acac as Hacac", "sort": "first ligand exchange", "process": "Steps of this sort occur in a precursor's half-cycle of atomic layer deposition. These molecules and this surface are one of many combinations that were calculated for comparison, and need not be a working process.", "equation": "O–H* + Co(acac)₂ → O–Co(acac)* + Hacac", "notation": "A star marks what is bound to the surface. acac is acetylacetonato.", "surface": "α-cristobalite SiO₂(101) with 4.9 single silanols per nm²", "molecules": ["Co(acac)₂, bis(acetylacetonato)cobalt", "Hacac, acetylacetone (enol)"], "series": [{"series": "on α-cristobalite SiO₂(101) with 4.9 single silanols per nm²: M(acac)₂ binds at O–H and loses acac as Hacac", "what_changes": "the central atom M", "here": "Co"}, {"series": "on α-cristobalite SiO₂(101) with 4.9 single silanols per nm²: CoL₂ binds at O–H and loses L as HL", "what_changes": "the ligand L", "here": "acac"}, {"series": "on α-cristobalite SiO₂(101) with 4.9 single silanols per nm²: a precursor of Co binds at O–H and loses acac as Hacac", "what_changes": "the rest of the precursor", "here": "Co(acac)₂"}], "method": {"slab": "The slab was cut from the bulk crystal, with two sheets of tetrahedra. Its lowest layers are held at the bulk's places, and their cut bonds are capped with H. Its top was annealed with the learned potential PET-MAD-S 1.6, and r²SCAN+rVV10 then chose among several forms. The cell has r²SCAN+rVV10's own lattice constants. For this record DFT relaxed all but the 40 held atoms of the slab's 112 (Si₃₂H₁₆O₆₄), in a periodic cell of 12.86 by 12.86 Å at 99° (1.63 nm²) that is 27.5 Å high.", "dft": "Plane-wave PAW DFT in our DFT code, with a cutoff of 540 eV (around which the plane waves fade out), the Γ point alone, Gaussian smearing of 0.01 eV and a dipole correction. Each gas is one molecule in a box, at the same cutoff. Structures were converged on r²SCAN+rVV10's own forces, to 0.03 eV/Å unless a doubt says otherwise, by our optimiser, in which a learned potential only chooses the next point. Each energy is then a single point with a search for lower electronic states, magnetic ones included. The values in HSE06-D3(BJ), rev-vdW-DF2, RPBE and ωB97M-V are such single points on r²SCAN+rVV10's structures, and not those methods' own minima or saddles. RPBE has no dispersion term, so can put a state that dispersion binds, as it does a large adsorbed molecule, far too high.", "search": "Paths were searched with the potential PET-MAD (PET-MAD-S 1.6, learned from r²SCAN without spin), with D3(BJ) added. From 16 choices of reacting atoms it relaxed 215 poses with the bonds half made, tried to climb from 32 of them to saddles, and drove the bonds from 20 other starts, and found 47 paths, repeats included. The choices were of these sorts: at an OH bonded to one Si, with that group's own hydrogen; at an OH bonded to one Si, with the proton of a neighbour, an OH bonded to one Si; at an OH bonded to one Si, with that group's own hydrogen, from a start that also touches an OH bonded to one Si. A second learned potential made 186 further searches for saddles and relaxed 200 poses of the adsorbed gas. The path that is given began as the second potential's proposal. 5 of the lowest paths were then tried in DFT. The record gives one that runs downhill from the gas if there is one, and otherwise the lowest, preferring those without side reactions. Each saddle has a negative curvature in DFT, and was followed down on both sides. A lower path, or another reaction altogether, may exist. Any barrier between the gas and the path's start wasn't searched for in DFT.", "zero_point_terms": "They are harmonic, from the vibrations of 13 atoms at and around the reacting bonds, with all the others held. Each is for r²SCAN+rVV10's own states, and needn't suit a method whose value is between others. None is given for a value whose free molecule isn't wholly among those atoms. "}, "known_errors": ["This sort of step missed our check against measurements. Against 4 measured apparent activation energies, of silanes with silica's OH and of water with Al–CH₃, with zero-point terms added, r²SCAN+rVV10 was off by 0.27 eV on average (31% of their mean size), and too low in 2. On the same structures the error was 0.26 eV (30%) in HSE06-D3(BJ), 0.28 eV (33%) in rev-vdW-DF2, 0.48 eV (56%) in RPBE. Of 5 differences over 0.3 eV between those cases, r²SCAN+rVV10 had the right sign in 3, and was off by 0.45 eV (55%) on average. One reference was measured in supercritical CO₂, and one is our slope through two measured rates. No barrier of a metal precursor, or on a nitride, was checked. As a rough test of energies, one molecule's ligand exchanges in r²SCAN+rVV10 released this share of a whole cycle's measured heat, which includes the film's condensation: 72% for Al₂O₃.", "In 97 random steps of this kind, searched with one potential, a second search with twice the tries found a path more than 0.1 eV lower, or one with no barrier, in 16, where barriers averaged 0.9 eV. Three slower ones hadn't ended, and neither search can find a mechanism that wasn't among its routes.", "On our structures, mostly of non-metals, VASP's single points repeated 133 of r²SCAN+rVV10's barriers to 0.008 eV on average (1% of their mean size), and 159 reaction energies to 0.012 eV (1%). A finer k-mesh moved such values by under 0.01 eV on average (under 1%), and by 0.17 eV at most.", "Energies are electronic ones, extrapolated to no smearing, with no zero-point, thermal or entropy terms and no spin–orbit coupling. They hold for this slab and coverage, and the slab's size wasn't varied for this case."], "doubts": ["Some of these results are doubtful; see the notes after them."], "reacting_bonds": {"site_and_mechanism": "at an OH bonded to one Si, with that group's own hydrogen, from a start that also touches an OH bonded to one Si", "bonds_to_form": ["H102–O116", "Co113–O98"], "bonds_to_break": ["O98–H102"], "pairs_that_the_search_drew_together": ["Co113–O106"], "bonds_free_to_break_or_stay": ["Co113–O116", "Co113–O120"]}, "outcome": "One saddle was found on the path. The path's largest rise is from the path's start to the products apart.", "values": [{"quantity": "barrier", "definition": "The energy of the saddle less that of the path's start.", "eV": {"r²SCAN+rVV10": 0.42, "HSE06-D3(BJ)": 0.4, "rev-vdW-DF2": 0.4, "RPBE": 0.48, "ωB97M-V": 0.48}, "agreement": "The slab's 4 methods with dispersion span 0.08 eV, or 19% of r²SCAN+rVV10's value.", "zero_point_term_to_add_eV": {"r²SCAN+rVV10": -0.06}}, {"quantity": "saddle's energy from the gas", "definition": "The energy of the saddle less that of the reactants apart. It's negative where the saddle lies below the gas's level.", "eV": {"r²SCAN+rVV10": -0.92, "HSE06-D3(BJ)": -0.97, "rev-vdW-DF2": -0.6, "RPBE": 1.01, "ωB97M-V": -0.99}, "agreement": "The slab's 4 methods with dispersion agree on the sign, and span 0.39 eV, or 42% of r²SCAN+rVV10's value. RPBE, without dispersion, has the opposite sign to r²SCAN+rVV10."}, {"quantity": "reverse barrier", "definition": "The energy of the saddle less that of the path's end.", "eV": {"r²SCAN+rVV10": 0.0, "HSE06-D3(BJ)": 0.01, "rev-vdW-DF2": 0.01, "RPBE": 0.01, "ωB97M-V": 0.01}, "agreement": "The slab's 4 methods with dispersion span 0.01 eV.", "zero_point_term_to_add_eV": {"r²SCAN+rVV10": -0.02}}, {"quantity": "largest rise", "definition": "Each method's own largest rise from one state to a later one, between the reactants and the products, among the states that it calculated. In r²SCAN+rVV10 it's from the path's start to the products apart.", "eV": {"r²SCAN+rVV10": 1.59, "HSE06-D3(BJ)": 1.49, "rev-vdW-DF2": 1.29, "RPBE": 1.01, "ωB97M-V": 1.64}, "agreement": "The slab's 4 methods with dispersion span 0.35 eV, or 22% of r²SCAN+rVV10's value."}, {"quantity": "adsorption energy", "definition": "The energy of the path's start less that of the reactants apart. It's negative where the gas binds, before it reacts. Only places near the reacting sites were searched.", "eV": {"r²SCAN+rVV10": -1.34, "HSE06-D3(BJ)": -1.38, "rev-vdW-DF2": -1.0, "RPBE": 0.53, "ωB97M-V": -1.47}, "agreement": "The slab's 4 methods with dispersion agree on the sign, and span 0.47 eV, or 35% of r²SCAN+rVV10's value. RPBE, without dispersion, has the opposite sign to r²SCAN+rVV10."}, {"quantity": "reaction energy", "definition": "The energy of the products apart less that of the reactants apart. It's negative where the step releases energy. The surface after was relaxed from this path's end, and may not be in its lowest form.", "eV": {"r²SCAN+rVV10": 0.25, "HSE06-D3(BJ)": 0.12, "rev-vdW-DF2": 0.29, "RPBE": 0.74, "ωB97M-V": 0.17}, "agreement": "The slab's 4 methods with dispersion agree on the sign, and span 0.17 eV, or 68% of r²SCAN+rVV10's value. RPBE, without dispersion, has the same sign as r²SCAN+rVV10."}, {"quantity": "reaction energy to the lowest product found", "definition": "The same equation's energy, to the lowest product of a separate search over sites and conformers, which a learned potential proposed and DFT relaxed. No path to that product was calculated. This case's series take this value. Its route or site, before it relaxed: at an OH bonded to one Si, with the proton of a neighbour, an OH bonded to one Si. In it O98 is bonded to Si74 and Co113; H102 is bonded to O105; O105 is bonded to H102, Si81 and Co113; Co113 is bonded to O98, O130, O134 and O105.", "eV": {"r²SCAN+rVV10": -0.05, "HSE06-D3(BJ)": -0.16, "rev-vdW-DF2": -0.01, "RPBE": 0.39, "ωB97M-V": -0.12}, "agreement": "The slab's 4 methods with dispersion agree on the sign, and span 0.15 eV. RPBE, without dispersion, has the opposite sign to r²SCAN+rVV10."}, {"quantity": "reaction energy before anything leaves", "definition": "The energy of the path's end less that of the reactants apart.", "eV": {"r²SCAN+rVV10": -0.92, "HSE06-D3(BJ)": -0.98, "rev-vdW-DF2": -0.61, "RPBE": 1.01, "ωB97M-V": -1.01}, "agreement": "The slab's 4 methods with dispersion agree on the sign, and span 0.40 eV, or 43% of r²SCAN+rVV10's value. RPBE, without dispersion, has the opposite sign to r²SCAN+rVV10."}, {"quantity": "desorption energy of what leaves", "definition": "The energy of the products apart less that of the path's end. It includes the surface's relaxation afterwards, and no barrier to it was searched for.", "eV": {"r²SCAN+rVV10": 1.17, "HSE06-D3(BJ)": 1.1, "rev-vdW-DF2": 0.9, "RPBE": -0.27, "ωB97M-V": 1.18}, "agreement": "The slab's 4 methods with dispersion agree on the sign, and span 0.28 eV, or 24% of r²SCAN+rVV10's value. RPBE, without dispersion, has the opposite sign to r²SCAN+rVV10."}], "notes": ["No rate is given, since the barrier or the vibrations that were calculated don't support one."], "states": {"about": "All of these are r²SCAN+rVV10's, unless a key names another method. An atom's number is its place in the cell, and a bonded neighbour is any atom within about 1.3 times the sum of the covalent radii, which at a saddle can be a mere contact. Energies count from the surface before the step, with any arriving gas far away. An imaginary wavenumber is from DFT's curvature along a direction that the optimiser's model gave, so its size is a lower limit. Stiff vibrations are the harmonic ones above 1300 cm⁻¹, of the atoms around the reacting bonds alone. Atoms' moments are Hirshfeld's. A slab's gap and edges are those of the whole thin slab at its k-points, surface states and underside included, so they aren't the material's own. Where a molecule has no bound empty level, its LUMO is a state of its box. The dipole is the whole cell's, and is positive where its positive end is on top.", "in_order": [{"state": "the surface before the step", "is": "a minimum", "lengths_Å": {"O98–H102": 0.97}, "stiff_vibrations_per_cm": [3731, 3803], "bonded_neighbours_Å": {"O98": "H102 0.97, Si74 1.63", "H102": "O98 0.97", "O106": "H110 0.96, Si82 1.63"}, "bader_charges_e": {"O98": -1.46, "H102": 0.62, "O106": -1.45}, "gap_eV": {"r²SCAN+rVV10": 6.72, "HSE06-D3(BJ)": 7.77}, "band_edges_from_the_vacuum_eV": {"r²SCAN+rVV10": {"highest_filled": -8.31, "lowest_empty": -1.59}, "HSE06-D3(BJ)": {"highest_filled": -9.17, "lowest_empty": -1.4}}, "dipole_e_Å": -0.08}, {"state": "the arriving gas", "is": "a molecule of CoC₁₀H₁₄O₄", "lengths_Å": {"Co113–O116": 1.91, "Co113–O120": 1.91}, "stiff_vibrations_per_cm": [1412, 1534], "bonded_neighbours_Å": {"Co113": "O130 1.91, O120 1.91, O116 1.91, O134 1.92", "O116": "C115 1.28, Co113 1.91", "O120": "C118 1.28, Co113 1.91"}, "bader_charges_e": {"Co113": 1.4, "O116": -1.22, "O120": -1.22}, "moments_muB": {"molecule": 3.0, "Co113": 2.63}, "homo_lumo_gap_eV": {"r²SCAN+rVV10": 2.22, "HSE06-D3(BJ)": 4.46}}, {"state": "the path's start", "is": "a minimum", "energy_eV": -1.34, "lengths_Å": {"H102–O116": 1.89, "Co113–O98": 2.33, "O98–H102": 0.97, "Co113–O106": 2.38, "Co113–O116": 2.01, "Co113–O120": 1.99}, "stiff_vibrations_per_cm": [1396, 1529, 3588, 3616], "bonded_neighbours_Å": {"O98": "H102 0.97, Si74 1.64", "H102": "O98 0.97", "O106": "H110 0.97, Si82 1.64", "Co113": "O130 1.98, O120 1.99, O116 2.01, O134 2.02", "O116": "C115 1.28, Co113 2.01", "O120": "C118 1.28, Co113 1.99"}, "bader_charges_e": {"O98": -1.47, "H102": 0.63, "O106": -1.45, "Co113": 1.44, "O116": -1.24, "O120": -1.24, "sum over the atoms from the gas": 0.07}, "moments_muB": {"cell": 3.0, "Co113": 2.66}, "gap_eV": {"r²SCAN+rVV10": 1.8, "HSE06-D3(BJ)": 4.21}, "dipole_e_Å": 0.41}, {"state": "the saddle", "is": "a saddle", "energy_eV": -0.92, "lengths_Å": {"H102–O116": 1.09, "Co113–O98": 1.98, "O98–H102": 1.32, "Co113–O106": 2.24, "Co113–O116": 2.81, "Co113–O120": 2.02}, "angles_deg": {"O98–H102–O116": 172, "Co113–O116–H102": 47, "H102–O98–Co113": 82, "O116–Co113–O98": 57, "O120–Co113–O98": 91}, "imaginary_wavenumber_per_cm": 40, "stiff_vibrations_per_cm": [1312, 1452, 1536, 1697, 3569], "bonded_neighbours_Å": {"O98": "Si74 1.60, Co113 1.98", "H102": "O116 1.09", "O106": "H110 0.97, Si82 1.65", "Co113": "O98 1.98, O130 1.99, O134 2.02, O120 2.02", "O116": "H102 1.09, C115 1.30", "O120": "C118 1.27, Co113 2.02"}, "bader_charges_e": {"O98": -1.52, "H102": 0.65, "O106": -1.44, "Co113": 1.44, "O116": -1.24, "O120": -1.24}, "moments_muB": {"cell": 3.0, "Co113": 2.65}, "gap_eV": {"r²SCAN+rVV10": 1.94, "HSE06-D3(BJ)": 4.29}, "dipole_e_Å": 0.63}, {"state": "the path's end", "is": "a minimum", "energy_eV": -0.92, "lengths_Å": {"H102–O116": 1.07, "Co113–O98": 1.96, "O98–H102": 1.37, "Co113–O106": 2.23, "Co113–O116": 2.92, "Co113–O120": 2.03}, "stiff_vibrations_per_cm": [1344, 1441, 1538, 1974, 3589], "bonded_neighbours_Å": {"O98": "Si74 1.60, Co113 1.96", "H102": "O116 1.07", "O106": "H110 0.97, Si82 1.65", "Co113": "O98 1.96, O130 1.98, O134 2.02, O120 2.03", "O116": "H102 1.07, C115 1.30", "O120": "C118 1.27, Co113 2.03"}, "bader_charges_e": {"O98": -1.53, "H102": 0.65, "O106": -1.44, "Co113": 1.44, "O116": -1.24, "O120": -1.24}, "moments_muB": {"cell": 3.0, "Co113": 2.65}, "gap_eV": {"r²SCAN+rVV10": 1.93, "HSE06-D3(BJ)": 4.27}, "dipole_e_Å": 0.67}, {"state": "the surface after the step", "is": "a minimum", "lengths_Å": {"Co113–O98": 1.81, "Co113–O106": 2.24}, "stiff_vibrations_per_cm": [3688], "bonded_neighbours_Å": {"O98": "Si74 1.59, Co113 1.81", "O106": "H110 0.97, Si82 1.65", "Co113": "O98 1.81, O130 1.93, O134 1.94"}, "bader_charges_e": {"O98": -1.52, "O106": -1.43, "Co113": 1.38}, "moments_muB": {"cell": 3.0, "Co113": 2.63, "O98": 0.12}, "gap_eV": {"r²SCAN+rVV10": 1.66, "HSE06-D3(BJ)": 3.97}, "band_edges_from_the_vacuum_eV": {"r²SCAN+rVV10": {"highest_filled": -4.82, "lowest_empty": -3.17}, "HSE06-D3(BJ)": {"highest_filled": -6.17, "lowest_empty": -2.2}}, "dipole_e_Å": 0.77}, {"state": "the leaving gas", "is": "a molecule of C₅H₈O₂", "lengths_Å": {"H102–O116": 1.03}, "stiff_vibrations_per_cm": [1336, 1555, 1634, 2607], "bonded_neighbours_Å": {"H102": "O116 1.03", "O116": "H102 1.03, C115 1.31", "O120": "C118 1.25"}, "bader_charges_e": {"H102": 0.64, "O116": -1.2, "O120": -1.2}, "homo_lumo_gap_eV": {"r²SCAN+rVV10": 4.08, "HSE06-D3(BJ)": 4.96}}]}, "structures": {"about": "Positions in Å of the reacting groups and the atoms that hold them, with the vacuum along +z. The slab is periodic in its plane, so two bonded atoms may be printed a cell apart. The minima and saddles are r²SCAN+rVV10's.", "the path's start": "Si74 1.27 10.57 12.35; Si82 1.35 15.42 12.79; O98 1.44 11.25 13.82; H102 1.56 10.65 14.58; O106 1.14 14.80 14.29; H110 1.63 15.27 14.98; Co113 1.04 12.78 15.53; C114 0.42 8.83 17.12; C115 0.11 10.18 16.55; O116 1.11 10.96 16.39; C117 -1.21 10.50 16.22; C118 -1.68 11.69 15.65; C119 -3.16 11.89 15.51; O120 -0.93 12.66 15.26; H121 1.03 8.27 16.40; H122 -0.47 8.26 17.35; H123 1.03 8.95 18.02; H124 -1.96 9.75 16.44; H125 -3.42 12.08 14.47; H126 -3.72 11.02 15.86; H127 -3.45 12.77 16.09; C128 1.11 15.91 18.40; C129 1.59 14.93 17.37; O130 0.80 14.00 17.07; C131 2.87 15.11 16.80; C132 3.54 14.18 15.99; C133 4.95 14.48 15.57; O134 3.03 13.09 15.56; H135 1.81 16.72 18.58; H136 0.15 16.32 18.08; H137 0.93 15.38 19.34; H138 3.44 15.98 17.11; H139 5.58 13.60 15.69; H140 4.94 14.72 14.50; H141 5.37 15.33 16.10", "the saddle": "Si74 1.24 10.63 12.39; Si82 1.35 15.42 12.75; O98 1.32 11.30 13.84; H102 1.11 10.52 14.88; O106 1.17 14.72 14.23; H110 1.62 15.19 14.95; Co113 1.04 12.71 15.20; C114 -0.10 8.09 16.65; C115 -0.16 9.46 16.07; O116 1.02 9.97 15.82; C117 -1.39 10.05 15.84; C118 -1.73 11.38 15.49; C119 -3.20 11.72 15.51; O120 -0.94 12.34 15.22; H121 0.31 7.40 15.90; H122 -1.07 7.73 16.98; H123 0.61 8.08 17.49; H124 -2.24 9.41 16.04; H125 -3.50 12.09 14.53; H126 -3.82 10.87 15.76; H127 -3.36 12.53 16.22; C128 0.80 15.61 18.30; C129 1.41 14.71 17.27; O130 0.70 13.75 16.86; C131 2.72 14.96 16.81; C132 3.48 14.06 16.04; C133 4.91 14.39 15.73; O134 3.01 12.98 15.54; H135 1.41 16.48 18.52; H136 -0.19 15.93 17.95; H137 0.64 15.04 19.21; H138 3.23 15.83 17.20; H139 5.53 13.50 15.84; H140 4.98 14.70 14.68; H141 5.29 15.20 16.35", "the path's end": "Si74 1.24 10.63 12.40; Si82 1.35 15.42 12.75; O98 1.31 11.29 13.85; H102 1.05 10.46 14.90; O106 1.17 14.72 14.23; H110 1.61 15.20 14.95; Co113 1.04 12.71 15.18; C114 -0.21 8.03 16.65; C115 -0.23 9.39 16.05; O116 0.96 9.85 15.77; C117 -1.44 10.03 15.84; C118 -1.75 11.37 15.49; C119 -3.21 11.74 15.50; O120 -0.95 12.31 15.22; H121 0.17 7.32 15.91; H122 -1.19 7.71 16.99; H123 0.50 8.02 17.49; H124 -2.30 9.42 16.05; H125 -3.51 12.09 14.51; H126 -3.85 10.90 15.77; H127 -3.37 12.56 16.20; C128 0.83 15.51 18.37; C129 1.42 14.65 17.29; O130 0.70 13.72 16.85; C131 2.73 14.92 16.84; C132 3.48 14.04 16.04; C133 4.91 14.37 15.73; O134 3.01 12.97 15.53; H135 1.45 16.37 18.62; H136 -0.16 15.85 18.06; H137 0.69 14.90 19.27; H138 3.25 15.77 17.25; H139 5.54 13.48 15.83; H140 4.98 14.69 14.69; H141 5.29 15.17 16.36"}, "notes_on_the_results": {"doubts": ["The relaxation of the arriving gas ran out of steps, with a largest force of 0.07 eV/Å."]}, "run_times": ["search for the step's paths with the learned potential PET-MAD and D3(BJ) (141 atoms): 7,108 s on 16 vCPUs (Intel Xeon).", "first guesses at the step's saddles with the learned potential PET-MAD and D3(BJ) (141 atoms): 625 s on 16 vCPUs (AMD EPYC).", "searches for saddles and their ends with a learned potential, and not DFT, 3 runs (141 atoms): 38 to 371 s each on one shared H100.", "turning groups about their bonds, with no energies: 4 s on 4 vCPUs (AMD EPYC).", "relaxations with a learned potential, and not DFT, 2 runs (126 to 141 atoms): 29 to 63 s each on one shared H100.", "checks of the proposed structures with the learned potential PET-MAD and D3(BJ), 2 runs (141 atoms): 341 to 1,054 s each on 8 vCPUs (AMD EPYC, Intel Xeon).", "r²SCAN+rVV10 relaxation in our DFT code, with the learned potential PET-MAD choosing the steps, 11 runs (112 to 141 atoms): 40 to 2,694 s each on 16 vCPUs (AMD EPYC, Intel Xeon).", "r²SCAN+rVV10 single point in our DFT code, with a search for lower electronic states, 14 runs (112 to 141 atoms): 43 to 1,002 s each on 16 vCPUs (AMD EPYC, AMD EPYC 9755, Intel Xeon, Intel Xeon 6975P-C).", "r²SCAN+rVV10 relaxation of a molecule in our DFT code, with the learned potential PET-MAD choosing the steps, 2 runs (29 atoms): 365 to 1,757 s each on 16 vCPUs (AMD EPYC, Intel Xeon).", "r²SCAN+rVV10 single point of a molecule in our DFT code, with a search for lower electronic states (29 atoms): 97 s on 16 vCPUs (Intel Xeon).", "r²SCAN+rVV10 search for saddles and their ends in our DFT code, with the learned potential PET-MAD choosing the steps (141 atoms): 4,670 s on 16 vCPUs (AMD EPYC).", "search for the lowest product with the learned potential PET-MAD and D3(BJ) (141 atoms): 726 s on 16 vCPUs (AMD EPYC).", "r²SCAN+rVV10 relaxation of a molecule in our DFT code, with the learned potential PET-MAD choosing the steps, 2 runs (15 atoms): 38 to 68 s each on 8 vCPUs (AMD EPYC, Intel Xeon).", "r²SCAN+rVV10 single point of a molecule in our DFT code, with a search for lower electronic states, 2 runs (15 atoms): 30 to 90 s each on 8 vCPUs (AMD EPYC, Intel Xeon).", "rev-vdW-DF2 single point in our DFT code, with a search for lower electronic states, 2 runs (112 to 126 atoms): 34 to 109 s each on 16 vCPUs (AMD EPYC).", "RPBE single point in our DFT code, with a search for lower electronic states, 2 runs (112 to 126 atoms): 29 to 67 s each on 16 vCPUs (AMD EPYC).", "HSE06-D3(BJ) single point in our DFT code, with a search for lower electronic states (126 atoms): 21 s on one H100.", "ωB97M-V single point in our DFT code, with a search for lower electronic states (126 atoms): 51 s on one H100.", "rev-vdW-DF2 single point of a molecule in our DFT code, with a search for lower electronic states (29 atoms): 44 s on 16 vCPUs (AMD EPYC).", "RPBE single point of a molecule in our DFT code, with a search for lower electronic states (29 atoms): 69 s on 16 vCPUs (Intel Xeon).", "HSE06-D3(BJ) single point of a molecule in our DFT code, with a search for lower electronic states (29 atoms): 14 s on one H100.", "ωB97M-V single point of a molecule in our DFT code, with a search for lower electronic states (29 atoms): 31 s on one H100.", "rev-vdW-DF2 single point of a molecule in our DFT code, with a search for lower electronic states (15 atoms): 57 s on 8 vCPUs (Intel Xeon).", "RPBE single point of a molecule in our DFT code, with a search for lower electronic states (15 atoms): 23 s on 8 vCPUs (Intel Xeon).", "HSE06-D3(BJ) single point of a molecule in our DFT code, with a search for lower electronic states (15 atoms): 68 s on 8 vCPUs (Intel Xeon).", "ωB97M-V single point of a molecule in our DFT code, with a search for lower electronic states (15 atoms): 190 s on 8 vCPUs (Intel Xeon).", "HSE06-D3(BJ) single point in our DFT code, with a search for lower electronic states (112 atoms): 18 s on one H200.", "ωB97M-V single point in our DFT code, with a search for lower electronic states (112 atoms): 29 s on one H200.", "rev-vdW-DF2 single points on 4 structures in our DFT code, with a search for lower electronic states (141 atoms): 471 s on 16 vCPUs (AMD EPYC).", "RPBE single points on 4 structures in our DFT code, with a search for lower electronic states (141 atoms): 1,114 s on 16 vCPUs (Intel Xeon).", "HSE06-D3(BJ) single points on 4 structures in our DFT code, with a search for lower electronic states (141 atoms): 108 s on one H100.", "ωB97M-V single points on 4 structures in our DFT code, with a search for lower electronic states (141 atoms): 284 s on one H100.", "r²SCAN+rVV10 force constants by finite differences in our DFT code, 6 runs (29 to 141 atoms): 650 to 5,735 s each on 16 vCPUs (AMD EPYC, Intel Xeon).", "r²SCAN+rVV10 force constants by finite differences in our DFT code (15 atoms): 313 s on 8 vCPUs (Intel Xeon)."]}